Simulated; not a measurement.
{"material": "GaN with Gd on 50% of the cation sites, stress-free", "wanted": "its permittivity, stiffness and piezoelectric constants", "series": ["GaN with 24 X on cation sites, in a cell of 48 formula units, stress-free: the element X changes", "GaN with n Gd on cation sites, in a cell of 48 formula units, stress-free: the number n changes"], "method": "Plane-wave PAW DFT in our DFT code, at 0 K, in a neutral periodic cell of 48 formula units, Ga24Gd24N48, with a smooth cutoff centred at 570 eV (510 in HSE06). Structures were searched with the learned potential PET-MAD, and relaxed on the forces of r²SCAN+rVV10. The cations are in one fixed quasi-random arrangement. The cell's a and c are relaxed, and it keeps its hexagonal shape. The 4f shell of Gd is held in the core. Values in r²SCAN, PBEsol, LDA and HSE06 are each relaxed again in that functional, on its own lattice. Gaps are between the last filled and the first empty level on four k-points that include Γ, after a search for lower electronic states. Optical permittivities and Born charges are by perturbation theory, on k-points that our DFT code refines. The ions' harmonic response, the stiffness and the Berry phases are by finite differences on a shifted 2×2×2 k-mesh, and in HSE06 on those four points.", "definitions": "Permittivities are relative and at fixed strain, stiffnesses are at fixed field, and piezoelectric constants are the proper ones. All are those of one domain, with no part from moving walls, hopping defects or a change of phase. Axis 3 is c, from a cation to the anion that it bonds along c, and the tensors are averaged about it. d33f = e33/C33 and e31f = e31 − e33·C13/C33 are a clamped film's, kt² = e33²/(e33² + ε₀·ε33·C33), and the sound speed is the longitudinal one at open circuit. The effective polar frequency is that at which one vibration with all the Born charges' strength would give the ions' part of the permittivity. The shifts are means along axis 3, for a field or a strain along it, and linearity is tested only there. Coordinations are Hoppe's effective ones.", "known_errors": ["Mean errors of r²SCAN+rVV10 against measurements at room temperature, with marks that were set beforehand: undoped wurtzites' stiffness, 5% on 15 values (mark 10%); undoped wurtzites' piezoelectric constants, 17% on 6 values (mark 20%); undoped wurtzites' static permittivity, 8% on 5 values (mark 15%); d33 in wurtzite alloys other than AlScN, 57% on 4 values (mark 30%), which misses; their gain in d33, 37% on 6 changes with doping (mark 50%); wurtzites' optical permittivity, 12% on 11 values (mark 10%) and 37% on 5 changes with doping (mark 50%), which misses.", "For GaN alone, the sizes were off by these amounts: static permittivity +0 to +1% (2 values); stiffness −2 to +5% (5 values); optical permittivity +1% (1 value).", "Most alloys' measured values are films' or resonators', and laboratories differ by up to about half, so that error may not all be the method's. Strained films, GaN's piezoelectric constants and hosts other than AlN, GaN and ZnO weren't checked against measurements.", "Against denser k-meshes, in three alloys, the semilocal permittivities, stiffnesses and e33 moved by 0.2% at most, and the shears' e by under 2%.", "In 8 polar cells VASP, along our DFT code's patterns of shifts, differed on average by 12.6% in the ions' part of ε33, 1.2% in e33 and 0.3% in C33.", "In 12 nitride alloys, the standard deviation between two or three quasi-random arrangements was 0 to 8% in e33, 1 to 12% in d33f and 0 to 5% in ε33."], "doubts": ["Some of these results are doubtful; see the notes after them."], "phases": {"wurtzite": {"static_permittivity_33": {"r²SCAN+rVV10": 17.38, "r²SCAN": 17.63, "PBEsol": 18.19, "LDA": 17.72, "HSE06": 17.29}, "static_permittivity_11": {"r²SCAN+rVV10": 14.12, "r²SCAN": 13.74, "PBEsol": 13.92, "LDA": 13.57, "HSE06": 12.46}, "optical_permittivity_33": {"r²SCAN+rVV10": 6.47, "r²SCAN": 6.43, "PBEsol": 7.15, "LDA": 7.08, "HSE06": 5.95}, "optical_permittivity_11": {"r²SCAN+rVV10": 6.39, "r²SCAN": 6.33, "PBEsol": 6.99, "LDA": 6.97, "HSE06": 5.83}, "e33_C_per_m2": {"r²SCAN+rVV10": 2.2, "r²SCAN": 2.14, "PBEsol": 2.23, "LDA": 2.31, "HSE06": 2.2}, "e31_C_per_m2": {"r²SCAN+rVV10": -0.67, "r²SCAN": -0.6, "PBEsol": -0.62, "LDA": -0.65, "HSE06": -0.61}, "e15_C_per_m2": {"r²SCAN+rVV10": -0.12, "r²SCAN": -0.12, "PBEsol": -0.19, "LDA": -0.22, "HSE06": -0.17}, "d33_pm_per_V": {"r²SCAN+rVV10": 36.4, "r²SCAN": 35.9, "PBEsol": 34.3, "LDA": 33.9, "HSE06": 31.7}, "d31_pm_per_V": {"r²SCAN+rVV10": -17.6, "r²SCAN": -17.9, "PBEsol": -15.2, "LDA": -15.1, "HSE06": -14.6}, "d15_pm_per_V": {"r²SCAN+rVV10": -2.2, "r²SCAN": -2.1, "PBEsol": -3.5, "LDA": -4.0, "HSE06": -2.8}, "d33f_pm_per_V": {"r²SCAN+rVV10": 12.87, "r²SCAN": 12.66, "PBEsol": 13.75, "LDA": 13.4, "HSE06": 13.07}, "e31f_C_per_m2": {"r²SCAN+rVV10": -2.14, "r²SCAN": -2.0, "PBEsol": -2.12, "LDA": -2.22, "HSE06": -2.02}, "thickness_coupling_kt2_percent": {"r²SCAN+rVV10": 15.5, "r²SCAN": 14.8, "PBEsol": 16.0, "LDA": 16.5, "HSE06": 15.8}, "C33_GPa": {"r²SCAN+rVV10": 171, "r²SCAN": 169, "PBEsol": 162, "LDA": 172, "HSE06": 169}, "C11_GPa": {"r²SCAN+rVV10": 163, "r²SCAN": 154, "PBEsol": 172, "LDA": 183, "HSE06": 171}, "C12_GPa": {"r²SCAN+rVV10": 112, "r²SCAN": 101, "PBEsol": 113, "LDA": 123, "HSE06": 106}, "C13_GPa": {"r²SCAN+rVV10": 114, "r²SCAN": 110, "PBEsol": 109, "LDA": 117, "HSE06": 108}, "C44_GPa": {"r²SCAN+rVV10": 55, "r²SCAN": 56, "PBEsol": 55, "LDA": 57, "HSE06": 61}, "sound_speed_along_c_km_per_s": {"r²SCAN+rVV10": 5.3, "r²SCAN": 5.28, "PBEsol": 5.16, "LDA": 5.26, "HSE06": 5.3}, "gap_eV": {"r²SCAN+rVV10": 2.02, "r²SCAN": 2.05, "PBEsol": 1.62, "LDA": 1.72, "HSE06": 2.77}, "lattice_constants_A": {"r²SCAN+rVV10": [3.581, 5.292], "r²SCAN": [3.592, 5.311], "PBEsol": [3.575, 5.281], "LDA": [3.545, 5.226], "HSE06": [3.598, 5.3]}, "what_explains_them_in_r²SCAN+rVV10": {"c_over_a": 1.478, "mean_u": 0.4039, "least_and_most_buckling_of_a_column_A": [0.24, 0.76], "volume_per_cation_site_A3": 29.38, "density_g_per_cm3": 7.205, "by_element": {"Ga": {"coordination": 3.8, "bond_A": 1.971, "bader_charge_e": 1.59, "born_charge_11_33_e": [2.74, 2.81], "shift_against_N_pm_per_MV_per_cm": 0.38, "shift_against_N_pm_per_percent_of_strain": 0.87}, "Gd": {"coordination": 4.1, "bond_A": 2.296, "bader_charge_e": 1.88, "born_charge_11_33_e": [3.2, 3.53], "shift_against_N_pm_per_MV_per_cm": 0.7, "shift_against_N_pm_per_percent_of_strain": 2.41}, "N": {"coordination": 3.4, "bond_A": 2.073, "bader_charge_e": -1.73, "born_charge_11_33_e": [-2.97, -3.17]}}, "largest_shear_stress_that_the_held_shape_leaves_GPa": 0.6, "effective_polar_frequency_11_33_per_cm": [395, 355], "ions'_part_of_the_permittivity_33": {"linear": 10.91, "between fields of ±1 MV/cm": 10.92}, "with_the_ions_clamped": {"e33_C_per_m2": -0.71, "C33_GPa": 298}, "ions'_part_of_e33_C_per_m2": {"linear": 2.91, "between strains of ±0.5%": 2.91}}}}, "changes": {"from": "GaN, stress-free", "the wurtzite phase's static permittivity along c": {"r²SCAN+rVV10": 6.84, "r²SCAN": 7.0, "PBEsol": 7.0, "LDA": 7.02, "HSE06": 7.01, "methods_agree_on_the_sign": "yes"}, "the wurtzite phase's e33, in C/m²": {"r²SCAN+rVV10": 1.41, "r²SCAN": 1.41, "PBEsol": 1.48, "LDA": 1.5, "HSE06": 1.43, "methods_agree_on_the_sign": "yes"}, "the wurtzite phase's d33 with its plane clamped, in pm/V": {"r²SCAN+rVV10": 10.91, "r²SCAN": 10.84, "PBEsol": 11.79, "LDA": 11.42, "HSE06": 11.15, "methods_agree_on_the_sign": "yes"}, "the wurtzite phase's thickness coupling kt², in %": {"r²SCAN+rVV10": 13.9, "r²SCAN": 13.4, "PBEsol": 14.5, "LDA": 14.8, "HSE06": 14.2, "methods_agree_on_the_sign": "yes"}, "the wurtzite phase's C33, in GPa": {"r²SCAN+rVV10": -233, "r²SCAN": -230, "PBEsol": -220, "LDA": -237, "HSE06": -232, "methods_agree_on_the_sign": "yes"}}, "r²SCAN+rVV10_structure_of_the_wurtzite_phase": {"cell_A": [[10.742, 0.0, 0.0], [0.0, 12.404, 0.0], [0.0, 0.0, 10.584]], "fractional_positions": {"Ga": "0.9955 0.0068 0.9974; 0.1655 0.2381 0.9979; 0.9980 0.0257 0.5049; 0.1277 0.2627 0.5137; 0.9895 0.1761 0.7594; 0.1477 0.4061 0.7611; 0.9873 0.6616 0.2651; 0.9865 0.4819 0.5206; 0.9922 0.6566 0.7469; 0.3418 0.1858 0.2667; 0.5038 0.4093 0.2648; 0.5226 0.2546 0.5131; 0.5239 0.9205 0.2646; 0.5077 0.9722 0.7534; 0.8342 0.2492 0.9945; 0.6775 0.0157 0.5045; 0.8333 0.2501 0.5179; 0.6817 0.1748 0.7514; 0.8311 0.4061 0.7538; 0.6656 0.4875 0.0028; 0.8337 0.9138 0.2740; 0.6839 0.4846 0.5099; 0.8273 0.6852 0.5197; 0.6867 0.6416 0.7662", "Gd": "0.9929 0.1627 0.2394; 0.1510 0.4062 0.2373; 0.9831 0.4929 0.9754; 0.1549 0.7526 0.0087; 0.1553 0.9298 0.2421; 0.1381 0.7536 0.4884; 0.1627 0.9312 0.7501; 0.3458 0.0178 0.0130; 0.5093 0.2565 0.9869; 0.3486 0.0150 0.4730; 0.3253 0.1891 0.7199; 0.5136 0.4293 0.7303; 0.3332 0.4851 0.0055; 0.5080 0.7477 0.9617; 0.3388 0.6704 0.2582; 0.3240 0.4754 0.4860; 0.5230 0.7483 0.5244; 0.3126 0.6529 0.7372; 0.6950 0.9981 0.9892; 0.6614 0.1612 0.2540; 0.8222 0.4200 0.2547; 0.8464 0.7567 0.9997; 0.6686 0.6672 0.2378; 0.8406 0.9136 0.7025", "N": "0.9678 0.9915 0.1822; 0.1842 0.2266 0.1853; 0.9878 0.1783 0.4540; 0.1273 0.4064 0.4484; 0.0028 0.0336 0.6879; 0.1275 0.2625 0.6947; 0.9980 0.1682 0.9508; 0.1559 0.3906 0.9525; 0.9871 0.5202 0.1868; 0.1458 0.7448 0.2374; 0.9770 0.6321 0.4523; 0.1477 0.9408 0.4571; 0.9940 0.4916 0.7126; 0.1322 0.7521 0.7046; 0.0007 0.6650 0.9261; 0.1613 0.9375 0.9760; 0.3643 0.0199 0.2365; 0.4880 0.2611 0.2051; 0.3401 0.2054 0.4626; 0.5308 0.4073 0.4595; 0.3493 0.0069 0.6946; 0.5287 0.2492 0.7020; 0.3222 0.1835 0.9330; 0.5144 0.4286 0.9373; 0.3417 0.4850 0.2383; 0.5009 0.7746 0.1975; 0.3325 0.6666 0.4813; 0.5382 0.9265 0.4514; 0.3028 0.4726 0.7070; 0.5207 0.7025 0.7318; 0.3239 0.6606 0.9626; 0.5105 0.9284 0.9228; 0.6798 0.9808 0.2046; 0.8261 0.2536 0.1774; 0.6758 0.1740 0.4654; 0.8348 0.4032 0.4692; 0.6652 0.0207 0.6945; 0.8350 0.2516 0.7030; 0.6898 0.1707 0.9374; 0.8071 0.3981 0.9395; 0.6397 0.4886 0.1863; 0.8514 0.7596 0.2191; 0.6770 0.6354 0.4498; 0.8407 0.9464 0.4598; 0.7034 0.4994 0.6913; 0.8313 0.7207 0.6942; 0.6887 0.6398 0.9565; 0.8692 0.9222 0.9144"}}, "notes_on_the_results": {"doubts": ["The wurtzite phase's softest strain has a modulus of 19 GPa in r²SCAN+rVV10, 14 GPa in r²SCAN, 31 GPa in PBEsol, 31 GPa in LDA and 33 GPa in HSE06, so the constants d that involve it are uncertain."]}, "run_times": ["one phase's search with PET-MAD, and its r²SCAN+rVV10 relaxations in our DFT code (96 atoms): 291 s on 4 vCPUs (AMD EPYC).", "one phase's search with PET-MAD, and its r²SCAN+rVV10 relaxations in our DFT code (96 atoms): 239 s on 8 vCPUs (AMD EPYC).", "r²SCAN+rVV10 relaxations and responses to fields and strains, for 1 phase, in our DFT code (96 atoms): 168 s on one H200.", "the phases relaxed again in r²SCAN, in our DFT code, with steps from PET-MAD (96 atoms): 92 s on 4 vCPUs (AMD EPYC).", "r²SCAN relaxations and responses to fields and strains, for 1 phase, in our DFT code (96 atoms): 108 s on one H200.", "the phases relaxed again in PBEsol, in our DFT code, with steps from PET-MAD (96 atoms): 73 s on 4 vCPUs (AMD EPYC).", "PBEsol relaxations and responses to fields and strains, for 1 phase, in our DFT code (96 atoms): 87 s on one H200.", "the phases relaxed again in LDA, in our DFT code, with steps from PET-MAD (96 atoms): 91 s on 4 vCPUs (AMD EPYC).", "LDA relaxations and responses to fields and strains, for 1 phase, in our DFT code (96 atoms): 78 s on one H200.", "HSE06 relaxations and responses to fields and strains, for 1 phase, in our DFT code (96 atoms): 311 s on one H200."]}